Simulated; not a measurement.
{"formula": "LiYF4", "space_group": "I4_1/a", "property": "the optical frequencies, with the atoms that move in each", "method": {"name": "lattice dynamics at Γ, starting from the crystal as relaxed in RPBE", "program": "our DFT code", "run_in": "RPBE", "as_run": ["Our DFT code calculated the vibrations at Γ by perturbation theory in RPBE, for the relaxed crystal."], "in_general": "The harmonic frequencies at the zone centre of the primitive cell are calculated in the ground state's own method and magnetic order, for a metal or an insulator. They leave out the longitudinal shift, anharmonicity and the rest of the zone, so they can't show that a crystal is stable. Against 15 or more crystals' measurements, r²SCAN's and HSE06's highest frequency was typically 2 or 3% off, more if soft. Our DFT code gives the force constants, or VASP the forces on displaced atoms, from which our own scripts take them. The scripts impose the crystal's symmetry and the acoustic sum rule, and find the modes."}, "notes": ["Our DFT code calculated the vibrations at Γ by perturbation theory in RPBE, for the relaxed crystal."], "values": {"lowest_optical_vibration_at_Γ_in_cm⁻¹": 143, "highest_vibration_at_Γ_without_the_longitudinal_shift_in_cm⁻¹": 414}, "structure": {"origin_choice": 2, "cell": {"a": 5.316, "c": 10.978}, "sites": [["Li", "4a", 0, 0.25, 0.125], ["Y", "4b", 0, 0.25, 0.625], ["F", "16f", 0.1681, 0.0344, 0.7949]], "relaxed_in": "RPBE", "starting_structure": "a measured one from the Crystallography Open Database"}, "notes_on_the_results": {"notes": ["Optical vibrations at Γ in cm⁻¹, each with the element that has the largest share of its kinetic energy: 143 (×2, 87% F), 146 (100% F), 151 (×2, 59% F), 165 (49% F), 177 (×2, 53% Y), 194 (78% F), 209 (53% F), 212 (100% F), 219 (100% F), 228 (50% Y), 246 (×2, 83% F), 280 (×2, 98% F), 280 (71% F), 291 (×2, 79% F), 293 (69% Li), 326 (100% F), 332 (94% F), 342 (97% F), 343 (×2, 59% F), 370 (×2, 91% Li), 390 (56% Li), 394 (×2, 57% Li), 397 (100% F), 414 (100% F). In a polar crystal these are the transverse frequencies.", "Each element's frequency in cm⁻¹, if one of its atoms moved in every primitive cell, all in step, with the other atoms held, as a root mean square over sites and directions: Li 341, Y 188 and F 271. The root mean square of all the frequencies at Γ, with the three acoustic ones as zero, is 272 cm⁻¹."]}, "run_times": {"this_calculation": ["Our DFT code, RPBE DFPT Γ-point phonons with their ground state (12 atoms, 75 k-points): 24 s on 16 vCPUs (AMD EPYC)."]}}